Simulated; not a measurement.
{"formula": "Hg3Te2Br2", "space_group": "I2_13", "property": "Bader charges", "method": {"name": "r²SCAN+rVV10, with Bader's analysis of the density", "program": "our DFT code", "known_error": "In our tests on over 100 crystals, our DFT code's and VASP's mean charges of an element differed by 0.01 e in the median, and by about 0.3 e at most, in perchlorates, where our DFT code's match a calculation with all the electrons."}, "notes": ["A Bader charge is not an oxidation state: in a salt it's usually smaller, and in an alloy it also counts how the atoms share the space.", "Our own script averages the atoms' charges, and gives any maximum of the density on a bond between two like atoms of a non-metal or metalloid to those atoms.", "The values leave out spin–orbit coupling.", "The remaining notes are on the crystal's structure and ground state.", "The gap in r²SCAN+rVV10 is typically 20 to 30% too narrow, by our tests."], "structure": {"cell": {"a": 9.574}, "sites": [["Hg", "12b", 0.3084, 0, 0.25], ["Te", "8a", 0.2794, 0.2794, 0.2794], ["Br", "8a", 0.0199, 0.0199, 0.0199]], "relaxed_in": "r²SCAN+rVV10", "starting_structure": "a measured one from the Crystallography Open Database"}, "values": {"mean_charges_e": {"Hg": 0.35, "Te": 0.08, "Br": -0.6}, "mean_basin_volumes_Å3": {"Hg": 25.9, "Te": 36.6, "Br": 34.3}}, "ground_state": {"method": "r²SCAN+rVV10", "program": "our DFT code", "energy_above_hull_meV_per_atom": 0, "magnetic_order": "none"}, "run_times": {"this_property": ["Our DFT code, r²SCAN+rVV10 single point with Bader charges (14 atoms, 5×5×5 k-mesh): 49 s on 4 vCPUs (AMD EPYC)."]}}